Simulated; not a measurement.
{"formula": "K2SrVB5O12", "space_group": "P2_1", "property": "refractive index and optical absorption", "method": {"name": "r²SCAN by independent particles, moved to HSE06's gap, without excitons, local fields, phonons or spin–orbit coupling", "program": "dft", "known_error": "In our tests on 54 crystals with direct gaps over 1.2 eV, it missed the refractive index measured below the gap by 3% on average, while Abbe numbers were about a quarter too high, and absorption near the edge was often only half the measured."}, "notes": ["The onsets share the error of HSE06's gap. In our tests on 35 oxides of early transition metals to which it gave over 4 eV, HSE06's gap was always wider than the measured one, mostly an edge of absorption, by 1.0 eV on average.", "Coordinates of k are in the reciprocal axes of the conventional cell.", "The remaining notes are on the crystal's structure and ground state.", "In a chromate or an alkali metal's vanadate, the gap in r²SCAN can be too wide, as four were by 15 to 23% in our tests."], "structure": {"cell": {"a": 6.633, "b": 8.405, "c": 9.981, "beta": 99.67}, "sites": [["K", "2a", 0.0976, 0, 0.4045], ["K", "2a", 0.1678, 0.5898, 0.2522], ["Sr", "2a", 0.432, 0.4666, 0.9724], ["V", "2a", 0.3382, 0.2579, 0.6934], ["B", "2a", 0.0209, 0.7773, 0.9065], ["B", "2a", 0.1222, 0.013, 0.072], ["B", "2a", 0.2787, 0.7741, 0.7425], ["B", "2a", 0.3393, 0.2239, 0.2], ["B", "2a", 0.4788, 0.7621, 0.5623], ["O", "2a", 0.0456, 0.6087, 0.9575], ["O", "2a", 0.0918, 0.7908, 0.7757], ["O", "2a", 0.127, 0.1644, 0.6251], ["O", "2a", 0.1469, 0.8724, 0.0102], ["O", "2a", 0.1945, 0.3242, 0.1137], ["O", "2a", 0.2724, 0.4427, 0.7303], ["O", "2a", 0.2886, 0.0559, 0.1678], ["O", "2a", 0.2921, 0.7818, 0.6051], ["O", "2a", 0.3454, 0.2511, 0.3463], ["O", "2a", 0.4509, 0.1742, 0.8426], ["O", "2a", 0.4542, 0.7552, 0.8373], ["O", "2a", 0.4737, 0.7583, 0.425]], "relaxed_in": "r²SCAN", "starting_structure": "a measured one from the Crystallography Open Database"}, "values": {"refractive_index_at_long_wavelengths": 1.64, "electronic_permittivity": 2.68, "refractive_index_at_589_nm": 1.66, "refractive_index_at_589_nm_by_polarisation": {"at 38° from a": 1.62, "along b": 1.65, "at 47° from c": 1.69}, "birefringence_at_long_wavelengths": 0.067, "birefringence_at_589_nm": 0.072, "abbe_number": 47, "onset_of_direct_absorption_at_1_per_μm_eV": 5.7, "onset_above_band_gap_eV": 0.02, "onset_of_direct_absorption_at_10_per_μm_eV": 5.71, "direct_absorption_at_589_nm_per_μm": 0, "efficiency_of_an_ideal_solar_cell_0.5_μm_thick_by_direct_absorption_percent": 0.0}, "ground_state": {"method": "r²SCAN", "program": "dft", "energy_above_hull_meV_per_atom": 0, "magnetic_order": "none"}, "notes_on_the_results": {"notes": ["Every transition is moved up by 1.30 eV, which makes the least direct gap 5.70 eV, as in HSE06. That is also its band gap, to within 0.02 eV.", "The transition across r²SCAN's least direct gap, at the zone-boundary point k = (0.5, 0, −0.5), is weak: its Kane energy 2|p|²/m is 0.26 eV, as a mean over polarisations. That is summed over the 2 transitions within about 0.03 eV of the lowest. The first transition at that point whose mean Kane energy is 1 eV or more lies 2.80 eV higher. But absorption is strong just above that gap, so the transition across the least direct gap doesn't describe the edge.", "Some polarisation reaches 1 per μm at 5.70 eV, and at 5.98 eV all of them do, a spread of 0.27 eV. The first polarisation lies along b and the last at 28° from a, 90° apart.", "Up to 13 eV, the mean ε₂, smoothed, has 5 peaks, of which the lowest in energy and the most prominent are 1.7 at 6.3 eV, 1.9 at 7.1 eV, 2.3 at 8.8 eV and 2.1 at 11.2 eV."]}, "run_times": {"this_property": ["HSE06 single point with band energies (42 atoms, 12 k-points, bands at 6 k-points): 64 s on 16 vCPUs (AMD EPYC).", "r²SCAN single point with independent-particle optics, 2 runs (42 atoms, 36 k-points): 35 s (1 k-point for the optics, 90 empty bands) and 11 min (140 empty bands) on 16 vCPUs (AMD EPYC).", "Together these used 3.4 vCPU-hours."]}}